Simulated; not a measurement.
{"formula": "Cs3Ge2Br4Cl3", "space_group": "Imm2", "property": "spin–orbit splittings at the band edges", "method": {"name": "r²SCAN with spin–orbit coupling", "program": "dft", "known_error": "In our tests on 11 semiconductors with no atom heavier than tellurium, r²SCAN's split-off energies were typically 5% under the measured ones (in Carrier and Wei, arXiv:cond-mat/0403409), while its gaps are usually too narrow, and its spin splittings have had only one test against measurement (Sakano et al., arXiv:1205.3005)."}, "notes": ["The bands, and so the gap, were made self-consistent with spin–orbit coupling, with no atom moved.", "Coordinates of k are in the reciprocal axes of the conventional cell.", "The remaining notes are on the crystal's structure and ground state.", "The gap of a halide in r²SCAN+rVV10 is typically 25 to 35% too narrow, by our tests."], "structure": {"cell": {"a": 5.264, "b": 28.224, "c": 5.496}, "sites": [["Cs", "2a", 0, 0, 0], ["Cs", "4d", 0, 0.18, -0.0026], ["Ge", "4d", 0, 0.4056, 0.9926], ["Br", "4d", 0, 0.307, -0.0034], ["Br", "4d", 0, 0.4084, 0.5216], ["Cl", "2b", 0, 0.5, 0.0067], ["Cl", "4d", 0, 0.0931, 0.5029]], "relaxed_in": "r²SCAN+rVV10", "starting_structure": "a calculated one from the Alexandria database"}, "values": {"r²SCAN_gap_without_the_coupling_eV": 1.37, "r²SCAN_gap_with_the_coupling_eV": 1.32, "valence_top_at": "zone-boundary point k = (0.5, 0, 0.5)", "conduction_bottom_at": "near k = (0.48, 0, 0.5)", "valence_spin_splitting_meV": 0, "valence_spin_splitting_coefficient_α_eV_Å": 0.23, "conduction_spin_splitting_meV": 22, "conduction_spin_splitting_coefficient_α_eV_Å": 0.49}, "ground_state": {"method": "r²SCAN+rVV10", "program": "dft", "energy_above_hull_meV_per_atom": 14, "magnetic_order": "none"}, "notes_on_the_results": {"notes": ["Without the coupling, neither edge is a threefold level that lies clear of the other bands, so no split-off energy is given.", "Spins at the valence edge: the band's two branches lie within 1 meV of each other. Near the zone-boundary point k = (0.5, 0, 0.5) they part by 2αk, with a linear coefficient α of 0.23 eV Å along [1 0 0] and next to nothing across it. The spins keep mostly to one axis, along [0 1 0]. Their component along it makes up 99% of their squared length, with each direction of k weighted by its splitting squared. Rashba's pattern makes up 50% of the spins' squared length, with the same weights.", "Spins at the conduction edge: the band's two branches lie 22 meV apart. The edge lies 0.025 Å⁻¹ from the zone-boundary point k = (0.5, 0, 0.5), where time reversal makes them meet, and 5.4 meV lower than the band there. Near that point they part by 2αk, with a linear coefficient α of 0.49 eV Å roughly along [1 0 0] and next to nothing across it. The spins keep mostly to one axis, along [0 1 0]. Their component along it makes up 100% of their squared length, with each direction of k weighted by its splitting squared. Rashba's pattern makes up 50% of the spins' squared length, with the same weights."]}, "run_times": {"this_property": ["r²SCAN single point, 2 runs (12 atoms): 12 s (25 k-points) and 28 s (100 k-points) on 4 vCPUs (Intel Xeon).", "r²SCAN single point with band energies (12 atoms, 25 k-points, bands at 47 k-points): 16 s on 16 vCPUs (Intel Xeon).", "r²SCAN single point with band energies (12 atoms, 25 k-points, bands at 9 k-points): 14 s on 4 vCPUs (Intel Xeon).", "r²SCAN+SOC single point with band energies (12 atoms, 25 k-points, with a search for the band edges over many further k-points): 51 s on 16 vCPUs (Intel Xeon).", "Together these used 21 vCPU-minutes."]}}